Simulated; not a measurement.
{"title": "Diffusion of Hf through NbSi₂, by Nb vacancies", "series": ["Guests in NbSi₂, on the Nb site", "Hf in silicides, on a metal's site"], "method": "Plane-wave PAW DFT in our DFT code, in a neutral periodic cell of the ideal crystal, of fixed size, at 0 K, with no zero-point energy or spin–orbit coupling. The learned potential PET-OMat-S 1.0 proposed starting structures, and gives none of the values. r²SCAN relaxed them with quicker settings: a 2×2×2 k-mesh, a smearing of 0.2 eV, coarser grids, larger cores for a host's late metals, and plane waves that fade out around 390 eV. r²SCAN's energies are single points at those structures, on a 5×5×5 mesh (interpolated from a coarser one) with that cutoff at 390 eV and a search for lower electronic and magnetic states, and are extrapolated from a smearing of 0.1 eV to none. PBEsol, RPBE and optB86b-vdW gave single points on the coarse mesh, with spin only where r²SCAN has moments and with those structures stretched to each one's own lattice, and take r²SCAN's correction for the mesh.", "search": "The potential found 16 forms and tried 43 paths between them. r²SCAN then made 19 relaxations, screened the saddles that could matter by single points, and made 9 climbing-image elastic bands, from bent starts. No saddle's vibrations were calculated. The search allows one vacancy, within 5.9 Å of the guest, and at most one host atom on a wrong site, so it leaves out clusters of vacancies. This is diffusion through the perfect lattice, while in a real film grain boundaries are often much faster.", "definitions": "The migration barrier is the highest saddle of the lowest path found on which the guest can travel without end, over the defect's lowest form. The pair has to travel as a whole, so the vacancy must also get round the guest, or leave it and come back. A binding energy is positive where the two attract. The activation energies are the highest saddle over the lone guest on its site, with and without the cost of making the vacancy, and hold at low temperature while few guests are paired. But where a vacancy costs less than the binding energy, most guests on these sites are paired in equilibrium, so the one with equilibrium vacancies counts from the pair, and equals the migration barrier. Clusters aren't allowed for. A guest that prefers another sort of site has to pay that difference too. A removed host atom goes to a reservoir at either of two limits. Each is where the host meets that pure element (body-centred cubic Nb; diamond-cubic Si) or, if that comes first, where the other element's vacancies cost nothing. Each method has its own limits, which are named as in r²SCAN. These are outer bounds, which ignore antisites, the host's other compounds and any that the guest would form. A relaxation volume is by how much the defect would swell the crystal at a fixed shape (which the bulk modulus also assumes), and directions are on the conventional cell's three axes.", "known_errors": "Against measurements, the main method's activation energies with equilibrium vacancies, taken at a pure element's chemical potential or midway between the two and not at these records' narrower limits, were 51% off on average (2.25 eV, and at worst 101% too high, for Mo in MoSi₂) for 10 cases in TiC, ZrC, NbC, NiAl, MoSi₂, TiSi₂, CoSi₂ and TiN, and 9 were too high. That misses our mark for the values. The other functionals erred alike. The cell's size and the search's limits explain a part. The rest, which wasn't tested, is probably that real samples are off stoichiometry, and diffuse by clusters of defects or along boundaries. So diffusion in a real film may be many decades faster. The barrier wasn't checked apart from the other terms. In tests, a final mesh 1.6 times as dense moved 9 barriers by 0.01 eV on average (0.4% of their size, and 0.03 eV at most), and 21 vacancies' formation energies by 0.03 eV on average (1.4% of their size, and 0.13 eV at most). Cells of twice the size moved 14 barriers by 0.09 eV on average (3.0% of their size, and 0.39 eV at most), and 12 vacancies' formation energies by 0.07 eV on average (2.3% of their size, and 0.29 eV at most). VASP in our DFT code's place moved 7 barriers by 0.01 eV on average (0.3% of their size, and 0.02 eV at most), and 4 vacancies' formation energies by 0.01 eV on average (0.3% of their size, and 0.02 eV at most). The search can miss a lower path or form. Of 53 routes that a test searched again, twice as hard and with other potentials, 4 ended with a saddle or a resting form over 0.1 eV lower, and 2 with one that much higher, by up to 23% of the barrier. Binding energies are less sure in proportion. The denser mesh moved 7 of them by 0.03 eV on average (9% of their size, and 0.06 eV at most), and the larger cells moved 10 by 0.04 eV (10%, and 0.14 eV at most).", "doubts": ["Some of these results are doubtful; see the notes after them."], "host": {"name": "NbSi₂", "structure": "CrSi₂ type", "space_group": "P6_222 (180)", "r²SCAN lattice constants, Å": [4.795, 4.795, 6.582], "r²SCAN bulk modulus, GPa": 185, "supercell": "162 sites, at least 13.16 Å from their images", "formation energy, eV per atom": {"r²SCAN": -0.54, "PBEsol": -0.66, "RPBE": -0.53, "optB86b-vdW": -0.53}, "r²SCAN mean Bader charges, e": {"Nb": 0.9, "Si": -0.45}, "r²SCAN chemical potentials, in eV from the pure elements'": {"Nb-rich": {"Nb": 0.0, "Si": -0.8}, "Si-rich": {"Nb": -1.61, "Si": 0.0}}}, "values": {"migration barrier, eV": {"r²SCAN": 4.91, "PBEsol": 4.95, "RPBE": 4.68, "optB86b-vdW": 4.74}, "vacancy's formation energy, eV": {"against pure Nb": {"r²SCAN": 3.97, "PBEsol": 3.84, "RPBE": 3.58, "optB86b-vdW": 3.65}, "Nb-rich": {"r²SCAN": 3.97, "PBEsol": 3.84, "RPBE": 3.58, "optB86b-vdW": 3.65}, "Si-rich": {"r²SCAN": 2.36, "PBEsol": 1.87, "RPBE": 2.0, "optB86b-vdW": 2.05}}, "activation energy with equilibrium vacancies, eV": {"Nb-rich": {"r²SCAN": 8.75, "PBEsol": 8.67, "RPBE": 8.14, "optB86b-vdW": 8.28}, "Si-rich": {"r²SCAN": 7.14, "PBEsol": 6.7, "RPBE": 6.56, "optB86b-vdW": 6.68}}, "binding energy of the lowest pair, eV": {"r²SCAN": 0.13, "PBEsol": 0.12, "RPBE": 0.12, "optB86b-vdW": 0.12}, "activation energy at a fixed concentration of vacancies, eV": {"r²SCAN": 4.78, "PBEsol": 4.83, "RPBE": 4.56, "optB86b-vdW": 4.63}, "r²SCAN binding energy of a pair 5.0 Å apart, partly with the quicker settings, eV": -0.04, "the path's highest hop that moves the guest": {"in which": "the guest moves 3.31 Å", "its top over the lowest pair, eV": {"r²SCAN": 4.17, "PBEsol": 4.22, "RPBE": 3.98, "optB86b-vdW": 4.05}}, "directions": "That barrier is for travel along [0 0 1] or any equivalent. A vacancy that goes further than 5.9 Å from the guest wasn't tried, and might open more directions at that barrier.", "migration barrier in all three dimensions (an upper bound), eV": {"r²SCAN": 5.2, "PBEsol": 5.16, "RPBE": 4.91, "optB86b-vdW": 4.99}, "agreement": "r²SCAN, PBEsol, RPBE and optB86b-vdW put the migration barrier from 4.68 to 4.95 eV, a spread of 5% of r²SCAN's value."}, "rates": {"about": "Each is log₁₀ of a rate in s⁻¹, as ν exp(−E/kT) with that functional's energy. ν is 4.8 THz, the frequency in a sine-shaped well of the limiting hop's r²SCAN height, length and mass. That leaves out the entropy and the number of equivalent hops, which can add two or more decades, and an error of 0.1 eV is 0.75 decades at 400 °C.", "one pair's passages over the highest saddle": {"100 °C": {"r²SCAN": -53.6, "PBEsol": -54.1, "RPBE": -50.5, "optB86b-vdW": -51.4}, "400 °C": {"r²SCAN": -24.1, "PBEsol": -24.4, "RPBE": -22.4, "optB86b-vdW": -22.8}, "800 °C": {"r²SCAN": -10.4, "PBEsol": -10.6, "RPBE": -9.3, "optB86b-vdW": -9.6}}}, "the lowest form, in r²SCAN": {"form": "The guest is on a site of Nb, 0.05 Å from its centre. Empty site: Nb (4.6 Å from the guest).", "guest's nearest atoms' distances, Å": {"Si": [2.64, 2.65, 2.65, 2.67, 2.76, 2.77, 2.78, 2.84, 2.85, 2.89], "Nb": [3.22, 3.23, 3.23, 3.28]}, "guest's Bader charge, e": 1.38, "guest's Bader volume, Å³": 12.8, "guest's moment, μB": 0.0, "relaxation volume, Å³": -0.7, "atoms around the guest (x y z from it, Å)": "Si 1.27 -0.69 -2.21; Si -1.24 -0.69 2.24; Si 1.28 0.64 2.23; Si -1.32 0.68 -2.22; Si -2.40 -1.36 0.02; Si 2.45 1.29 0.02; Si 2.43 -1.34 0.01; Si 0.02 2.84 0.01; Si -2.47 1.41 -0.07; Si 0.03 -2.89 0.02; Nb -1.16 2.04 2.21; Nb 1.23 2.05 -2.17; Nb -1.17 -2.09 -2.18; Nb 1.22 -2.10 2.21"}, "the highest saddle, in r²SCAN": {"on a hop in which": "an atom of Nb moves 3.32 Å", "that atom's nearest atoms' distances, Å": {"Si": [2.39, 2.39, 2.56, 2.57, 2.74, 2.78]}, "guest's nearest atoms' distances, Å": {"Si": [2.6, 2.63, 2.64, 2.64, 2.76, 2.78, 2.78, 2.78, 2.85, 2.89], "Nb": [3.24, 3.24, 3.24]}, "guest's Bader charge, e": 1.34, "guest's Bader volume, Å³": 12.9, "guest's moment, μB": 0.0, "relaxation volume, Å³": 8.5, "atoms around the guest (x y z from it, Å)": "Si 1.74 0.49 1.86; Si 1.26 -0.66 -2.22; Si -1.39 -0.73 2.12; Si -1.28 0.67 -2.21; Si -2.34 1.45 0.04; Si 2.43 -1.34 -0.02; Si -0.11 2.77 0.09; Si -2.44 -1.34 -0.02; Si -0.01 -2.85 0.01; Si 2.51 1.42 -0.13; Nb -1.19 -2.06 -2.19; Nb 1.17 -2.05 2.21; Nb 1.17 2.07 -2.20; Nb -0.05 1.10 3.32"}, "path": {"about": "Energies here are r²SCAN's with the quicker settings, over form A, which is the lowest with the final ones. These hops can be repeated without end, and each round advances the guest by 2.19 Å along [0 0 1] on average.", "forms": {"A": {"energy, eV": 0.0, "form": "The guest is on a site of Nb, 0.05 Å from its centre. Empty site: Nb (4.6 Å from the guest)."}, "B": {"energy, eV": 0.08, "form": "The guest is on a site of Nb, 0.03 Å from its centre. Empty site: Nb (4.8 Å from the guest)."}, "C": {"energy, eV": 0.16, "form": "The guest is on a site of Nb, 0.01 Å from its centre. Empty site: Nb (5.0 Å from the guest)."}, "D": {"energy, eV": 0.3, "form": "The guest is on a site of Nb, 0.03 Å from its centre. Empty site: Nb (3.3 Å from the guest)."}}, "hops": [{"from": "A", "to": "B", "in which": "an atom of Nb moves 3.31 Å", "top, eV": 4.78}, {"from": "B", "to": "A", "in which": "an atom of Nb moves 3.31 Å", "top, eV": 4.78}, {"from": "A", "to": "C", "in which": "an atom of Nb moves 3.31 Å", "top, eV": 4.89}, {"from": "C", "to": "D", "in which": "an atom of Nb moves 3.32 Å", "top, eV": 4.97}, {"from": "D", "to": "D", "in which": "the guest moves 3.31 Å", "top, eV": 4.25}, {"from": "D", "to": "C", "in which": "an atom of Nb moves 3.32 Å", "top, eV": 4.97}, {"from": "C", "to": "A", "in which": "an atom of Nb moves 3.31 Å", "top, eV": 4.89}]}, "notes_on_the_results": {"doubts": ["A host atom's hop limits the path, and atoms can take wrong sites well under its top. Cycles with two host atoms on wrong sites weren't tried, so the barrier is an upper bound."]}, "run_times": ["r²SCAN relaxation of the perfect supercell, in our DFT code (162 atoms): 75 s on 16 vCPUs (AMD EPYC).", "r²SCAN single points at the full cutoff, on the fine mesh with a search for lower electronic states, and on the coarse mesh, in our DFT code, 10 runs (161 to 162 atoms): 32 to 54 s each on one H100.", "single points in PBEsol, RPBE, optB86b-vdW, in our DFT code, 4 runs (161 to 162 atoms): 10 to 57 s each on one H100.", "relaxations of a reference crystal or molecule in each functional, in our DFT code, 8 runs (1 to 9 atoms): 5 to 38 s each on 8 vCPUs (AMD EPYC).", "a search for forms and paths with the learned potential PET-OMat-S 1.0, which only proposes structures (161 atoms): 984 s on 8 vCPUs (AMD EPYC).", "a stretch of the search for the lowest path, which is many r²SCAN relaxations and elastic bands, in our DFT code (161 atoms): 375 s on one H100.", "a search for single sites' forms with the learned potential PET-OMat-S 1.0, which only proposes structures, 2 runs (161 to 162 atoms): 46 to 411 s each on 4 vCPUs (AMD EPYC, Intel Xeon).", "r²SCAN relaxations of one site, in our DFT code, 2 runs (161 to 162 atoms): 118 to 396 s each on 8 vCPUs (AMD EPYC, AMD EPYC 9755)."]}